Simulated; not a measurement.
{"formula": "Rb3Tl2Br9", "space_group": "P-3m1", "property": "electric field gradients and quadrupole couplings", "method": {"name": "r²SCAN+rVV10", "program": "dft", "known_error": "In our tests on 74 crystals, 83 quadrupole couplings of various elements lay typically 10% from the measured ones, and within 25% four times in five, though small ones can be far off."}, "notes": ["The gradients are for atoms at rest. Vzz is the tensor's principal value of largest size. A coupling is the size of eQVzz/h, for the isotope's tabulated quadrupole moment Q (Stone, IAEA, INDC(NDS)-0833, 2021). A site's number counts its element's sites in the structure's order.", "Spin–orbit coupling is left out, which can move the gradients at and beside Tl. In our tests it moved some heavy elements' by next to nothing, and Bi's in Bi₂Se₃ by over half.", "We haven't compared a gradient at Tl with measurement, so the known error doesn't cover it."], "caution": "The crystal's structure or ground state is in some doubt; see the notes after the results.", "values": {"sites": {"Rb1": {"Vzz_1e21_V_per_m2": -0.8, "asymmetry": 0.0, "isotope": "87Rb", "quadrupole_coupling_size_MHz": 2.58, "highest_NQR_line_MHz": 1.29}, "Rb2": {"Vzz_1e21_V_per_m2": 0.56, "asymmetry": 0.0, "isotope": "87Rb", "quadrupole_coupling_size_MHz": 1.82, "highest_NQR_line_MHz": 0.909}, "Tl": {"Vzz_1e21_V_per_m2": 12.6, "asymmetry": 0.0}, "Br1": {"Vzz_1e21_V_per_m2": 35.3, "asymmetry": 0.01, "Vzz_axis": "towards a neighbouring Tl", "isotope": "79Br", "quadrupole_coupling_size_MHz": 263, "highest_NQR_line_MHz": 132}, "Br2": {"Vzz_1e21_V_per_m2": 36.2, "asymmetry": 0.01, "Vzz_axis": "towards a neighbouring Tl", "isotope": "79Br", "quadrupole_coupling_size_MHz": 270, "highest_NQR_line_MHz": 135}}}, "structure": {"cell": {"a": 7.659, "c": 9.383}, "sites": [["Rb", "1a", 0, 0, 0], ["Rb", "2d", "1/3", "2/3", 0.3368], ["Tl", "2d", "1/3", "2/3", 0.8042], ["Br", "3e", 0.5, 0, 0], ["Br", "6i", 0.1602, 0.8398, 0.6658]], "relaxed_in": "r²SCAN+rVV10", "starting_structure": "a calculated one from the Alexandria database"}, "ground_state": {"method": "r²SCAN+rVV10", "program": "dft", "energy_above_hull_meV_per_atom": 16, "magnetic_order": "none"}, "notes_on_the_results": {"notes": ["By Löwdin's projections, Br1's p orbital along the axis of Vzz holds 1.57 electrons, and the two across it 1.94 each on average; Br2's p orbital along the axis of Vzz holds 1.57 electrons, and the two across it 1.93 each on average. These counts move charge from anions to cations, so they compare only between sites with like neighbours, and to about 0.03 electron. In our tests such counts followed large changes of a gradient, but not always those of about 10%.", "The remaining notes are on the crystal's structure and ground state.", "The crystal lies 16 meV per atom above another structure of this formula, one built by analogy with a form of Rb₃Bi₂Br₉, in space group P2_1/c.", "In r²SCAN+rVV10, a gap as narrow as this crystal's is often half the real one, or less."]}, "run_times": {"this_property": ["r²SCAN+rVV10 single point with electric field gradients (14 atoms, 100 k-points): 28 s on 4 vCPUs (Intel Xeon).", "r²SCAN+rVV10 single point (14 atoms, 100 k-points): 34 s on 4 vCPUs (Intel Xeon).", "Together these used 4.1 vCPU-minutes."]}}